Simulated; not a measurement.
{"material": "amorphous InGaZnO₄", "defect": "In in place of Ga", "method": "These results are calculated by density functional theory, in the hybrid HSE06 unless a key names another functional. The film is modelled by 6 periodic cells, with no surface, which were chosen from 8 for a low energy and a wide gap. First the learned potential PET-MAD-S 1.6 quenched them from the melt at about 60 K/ps, with springs to keep hot anions from pairing. r²SCAN then aged each by keeping whichever of over 100 local disturbances lowered it, and r²SCAN+rVV10 relaxed it to zero stress. Plain r²SCAN then relaxed its atoms once more. Each site is a random Ga atom of a cell. The film only relaxes about the defect, and isn't melted or annealed with it, so an impurity that was there during growth may be bonded otherwise. Our plane-wave PAW DFT code relaxed each charge at fixed volume and spin, first in r²SCAN (500 eV) from distorted starts and from the neighbouring charges' structures, and then in HSE06 (450 eV) from the best of those, at the k-point (¼, ¼, ¼), with Γ too for the band edges. Spin–orbit coupling and zero-point motion are left out. Charged cells have Kumagai and Oba's correction, and vertical levels that of Gake et al., both in our own code, with the film's dielectric constants from perturbation theory in r²SCAN, at Γ in one to three of its cells.", "known_error": "In our tests, mostly on vacancies, H and main-group guests in oxides and nitrides, a site's thermodynamic level in HSE06 moved by 0.05 eV in VASP at the same structures (root mean square), by 0.2 in a cell four times as large, and by 0.2 with 60% more starts, which moved a mean of six sites by 0.1. Most hardly moved, and a few by 1 eV or more. Those starts moved HSE06's vertical levels by 0.4 eV, and formation energies in both HSE06 and r²SCAN by 0.2, apart from two sites in Si₃N₄. Where we compared them, HSE06's gaps of such cells lay from about 1.5 eV under measured ones (SiO₂ and AlN) to about 1 over (Nb₂O₅), so whether a level near an edge is in a real film's gap isn't settled.", "check_against_measurements": "In HSE06, eleven vertical levels in amorphous oxides were 0.9 eV from measured absorption, photoemission and detrapping energies (root mean square), which misses our bar of 0.6, though an absorption also has the attraction that these leave out. The error in a change was 1.2 eV, against 2.1 for predicting none. HSE06's thermodynamic levels in two silicate glasses failed against redox potentials in melts: under 80% of pairs were in order, and changes were worse than predicting none. A melt compensates each charge and these cells don't, and the errors follow the defect's charge, by about 1 eV for each unit.", "definitions": "A level is the Fermi level at which two relaxed charges are equal in energy, whatever barrier lies between them. A vertical level keeps the atoms of its first charge, and has no attraction between electron and hole. Each method's edges are its own highest filled and lowest empty levels of the same cell with nothing added. They can be tail states, and they and the film's own traps can lie on the miscoordinated atoms that a fast quench leaves. U is the level at which a charge gains an electron less that at which it loses one. It is given only at sites where every carrier is on or beside the defect, and the spin on the In changes in both steps with no bond between anions made or broken, so its mean needn't be the difference of the mean levels. A carrier counts as spread if under about half of it lies in a sphere of 15 atoms' volume. So small a cell can't hold a shallow, hydrogen-like state. A state with no unpaired electron is spin-restricted. Each method has its own state of each charge, which is the lowest that it found, except that one with a spread carrier has to be 0.7 eV lower to count, and one with a carrier trapped elsewhere 0.5 eV. Charges that weren't tried can be lower, as the film itself can trap further carriers. A bond is any contact within 0.45 Å of the covalent radii's sum that no third atom bridges at over 80°. Formation energies have the Fermi level at the method's own valence edge, and exchange atoms with tetragonal In and α-Ga. They leave out what the glass itself gained, where undoing the defect shows a gain. If the In held all the change, its formal valence would be the charge plus 3. An atom's spin or share is that in its Voronoi cell.", "charges_tried": ["+1", "0", "−1", "−2"], "site": "5 of 6", "place_angstrom": [4.55, 5.73, 8.02], "bonds_of_the_Ga_that_was_there_in_r2scan": "O at 1.84, O at 1.86, O at 1.86, O at 1.93 Å", "the_host_cells_atoms_by_number_of_bonds_in_r2scan": {"Ga": {"4": 8, "5": 6, "6": 1}, "In": {"5": 9, "6": 6}, "O": {"3": 26, "4": 33, "5": 1}, "Zn": {"4": 9, "5": 6}}, "structure_before_relaxing_made_from_the_r2scan_host": {"lattice_angstrom": [[10.6, -0.059, 0.395], [-0.066, 11.175, 0.141], [0.393, 0.138, 10.858]], "positions_angstrom": {"Ga1": [1.38, 1.58, 4.5], "Ga2": [7.53, 7.0, 7.79], "Ga3": [9.62, 3.79, 11.62], "Ga4": [6.83, 8.03, 1.94], "Ga5": [9.24, 5.79, 5.77], "Ga6": [1.79, 3.6, 10.09], "Ga7": [7.7, 9.01, 9.91], "Ga8": [8.9, 9.95, 2.84], "Ga9": [10.63, 9.94, 10.48], "Ga10": [6.16, 10.02, 4.34], "Ga11": [10.18, 0.3, 7.82], "Ga12": [0.6, 0.94, 1.08], "Ga13": [3.79, 7.86, 2.95], "Ga14": [2.96, 10.73, 3.1], "In15": [4.74, 8.88, 8.29], "In16": [4.04, 1.18, 6.01], "In17": [5.61, 6.95, 5.17], "In18": [6.97, 5.19, 2.85], "In19": [2.23, 6.42, 6.03], "In20": [8.05, 1.34, 9.71], "In21": [6.56, 4.03, 5.97], "In22": [4.73, 2.64, 8.94], "In23": [10.04, 5.07, 8.82], "In24": [2.7, 0.05, 8.93], "In25": [8.59, 1.82, 3.44], "In26": [10.65, 8.45, 7.77], "In27": [0.81, 7.82, 3.64], "In28": [9.82, 7.12, 0.9], "In29": [0.23, 4.5, 3.02], "O30": [0.6, 2.84, 11.37], "O31": [8.21, 6.08, 9.19], "O32": [2.21, 4.14, 2.46], "O33": [0.51, 6.43, 2.05], "O34": [2.48, 11.25, 4.87], "O35": [0.88, 3.6, 8.49], "O36": [1.32, 8.24, 10.39], "O37": [10.33, 5.34, 10.89], "O38": [8.12, 6.76, 2.06], "O39": [5.58, 7.15, 3.04], "O40": [2.74, 2.77, 5.14], "O41": [0.54, 1.57, 6.31], "O42": [2.83, 6.67, 3.99], "O43": [5.39, 4.55, 9.18], "O44": [3.86, 10.44, 7.25], "O45": [8.47, 1.33, 7.61], "O46": [1.84, 1.09, 2.49], "O47": [6.68, 8.7, 5.5], "O48": [3.15, 2.37, 10.46], "O49": [8.86, 3.96, 2.55], "O50": [7.97, 11.05, 4.67], "O51": [1.2, -0.35, -0.07], "O52": [6.78, 8.56, 8.34], "O53": [3.13, 1.77, 7.86], "O54": [9.65, 8.81, 4.06], "O55": [5.58, 0.54, 4.77], "O56": [8.51, 3.34, 10.25], "O57": [6.19, 5.92, 7.02], "O58": [2.16, 9.14, 2.52], "O59": [5.65, 2.38, 6.96], "O60": [4.06, 10.01, 10.06], "O61": [4.07, 7.58, 6.56], "O62": [4.29, 9.35, 4.07], "O63": [10.51, 2.56, 4.36], "O64": [3.48, 7.29, 1.2], "O65": [7.12, 10.67, 10.28], "O66": [7.86, 2.65, 5.19], "O67": [10.95, 5.73, 5.14], "O68": [5.98, 4.92, 0.96], "O69": [9.68, 0.44, 2.34], "O70": [9.35, 9.18, 1.2], "O71": [4.34, 11.2, 1.99], "O72": [1.4, 8.38, 5.66], "O73": [4.21, 7.08, 9.25], "O74": [0.95, 6.62, 7.83], "O75": [9.0, 7.33, 6.73], "O76": [7.11, 1.85, 1.99], "O77": [5.32, 4.84, 4.45], "O78": [6.61, 8.07, 11.09], "O79": [1.01, 10.21, 8.31], "O80": [9.51, 10.02, 7.08], "O81": [9.87, 11.61, 9.85], "O82": [7.02, 9.69, 2.68], "O83": [9.47, 8.56, 9.65], "O84": [2.6, 5.19, 10.42], "O85": [4.55, 2.83, 2.53], "O86": [6.02, 1.85, 10.33], "O87": [9.13, 4.42, 7.02], "O88": [7.72, 5.6, 4.8], "O89": [3.25, 4.88, 7.04], "Zn90": [2.38, 8.95, 0.52], "Zn91": [7.26, 0.97, 6.08], "Zn92": [7.14, 4.77, 10.0], "Zn93": [3.66, 4.05, 3.83], "Zn94": [3.07, 9.4, 5.75], "Zn95": [8.57, 9.28, 5.63], "Zn96": [1.99, 3.18, 6.99], "Zn97": [5.28, 6.62, 10.97], "Zn98": [5.12, -0.26, 0.12], "Zn99": [5.55, 1.21, 2.92], "Zn100": [2.28, 5.76, 1.36], "Zn101": [5.82, 2.95, 1.01], "Zn102": [2.97, 2.49, 1.53], "Zn103": [9.54, 2.65, 6.36], "Zn104": [2.14, 6.77, 9.43], "In105": [4.55, 5.73, 8.02]}}, "gap_in_hse06_ev": 2.5, "gap_in_r2scan_ev": 1.34, "levels": [{"charges": "+1/0", "above_valence_edge_in_hse06_ev": 0.77, "below_conduction_edge_in_hse06_ev": 1.73, "above_valence_edge_in_r2scan_ev": 0.09, "notes_on_hse06": ["Here a carrier lies mainly on the film's atoms beyond the defect's first neighbours at charge +1, in a trap that the film has anyway or that the defect made."]}, {"charges": "0/−1", "above_valence_edge_in_hse06_ev": null, "below_conduction_edge_in_hse06_ev": null, "notes_on_hse06": ["Here there is no value, as a carrier is spread over the cell at charge −1."]}, {"charges": "−1/−2", "above_valence_edge_in_hse06_ev": null, "below_conduction_edge_in_hse06_ev": null, "notes_on_hse06": ["Here there is no value, as a carrier is spread over the cell at charge −1 and −2."]}], "states_in_hse06": [{"charge": "+1", "unpaired_electrons": 1, "carriers": "some trapped elsewhere in the film", "lowest_of_the_charges_tried_at_fermi_levels": "below 0.77 eV", "formation_energy_in_r2scan_ev": 1.18, "correction_included_in_hse06_ev": 0.19, "bonds_of_the_added_In": "O at 2.02, O at 2.03, O at 2.05, O at 2.17, O at 2.33 Å", "atoms_with_most_spin": [{"atom": "O50", "spin": 0.87, "from_the_added_atom_angstrom": 7.3, "bonds": "Zn at 2.06, Zn at 2.18, In at 2.47 Å"}], "other_minima": [{"uncorrected_energy_over_this_in_hse06_ev": 0.92, "unpaired_electrons": 1, "carriers": "on or beside the defect"}, {"uncorrected_energy_over_this_in_hse06_ev": 1.14, "unpaired_electrons": 1, "carriers": "on or beside the defect"}], "unpaired_electrons_tried_in_either_method": [1], "starts": {"HSE06": 3, "r²SCAN": 15}, "largest_force_ev_per_angstrom": 0.043, "relaxed_positions_of_atoms_that_moved_over_0.15_angstrom": {"Ga10": [5.91, 9.82, 4.36], "In17": [5.31, 6.86, 5.17], "In25": [8.66, 2.0, 3.44], "In27": [0.66, 7.92, 3.61], "O42": [3.21, 6.51, 4.19], "O43": [5.46, 4.42, 9.22], "O47": [6.55, 8.58, 5.51], "O50": [8.08, 11.15, 4.89], "O54": [9.55, 8.93, 4.09], "O55": [5.71, 0.41, 4.78], "O61": [3.94, 7.54, 6.73], "O62": [4.14, 9.26, 4.14], "O71": [4.39, 11.03, 2.07], "O73": [4.18, 7.21, 9.45], "O82": [7.0, 9.76, 2.82], "O87": [9.3, 4.45, 7.02], "O88": [7.85, 5.46, 4.76], "O89": [3.02, 4.78, 6.87], "Zn91": [7.23, 1.05, 6.25], "Zn94": [2.94, 9.42, 5.82], "Zn95": [8.42, 9.14, 5.69], "In105": [4.36, 5.69, 8.08]}}, {"charge": "0", "unpaired_electrons": 0, "lowest_of_the_charges_tried_at_fermi_levels": "above 0.77 eV", "formation_energy_in_r2scan_ev": 1.27, "bonds_of_the_added_In": "O at 2.03, O at 2.04, O at 2.05, O at 2.14, O at 2.28 Å", "other_minima": [{"uncorrected_energy_over_this_in_hse06_ev": 0.06, "unpaired_electrons": 0}], "unpaired_electrons_tried_in_either_method": [0], "starts": {"HSE06": 2, "r²SCAN": 7}, "largest_force_ev_per_angstrom": 0.011, "relaxed_positions_of_atoms_that_moved_over_0.15_angstrom": {"O73": [4.14, 7.22, 9.36], "O89": [3.02, 4.78, 6.84]}}, {"charge": "−1", "unpaired_electrons": 1, "carriers": "some spread over the cell", "bonds_of_the_added_In": "O at 2.03, O at 2.04, O at 2.06, O at 2.14, O at 2.30 Å", "atoms_with_most_spin": [{"atom": "In21", "spin": 0.03, "from_the_added_atom_angstrom": 3.4, "bonds": "O at 2.04, O at 2.11, O at 2.13, O at 2.16, O at 2.29 Å"}], "unpaired_electrons_tried_in_either_method": [1], "starts": {"HSE06": 2, "r²SCAN": 11}, "largest_force_ev_per_angstrom": 0.025, "relaxed_positions_of_atoms_that_moved_over_0.15_angstrom": {"O73": [4.15, 7.21, 9.36], "O89": [3.01, 4.77, 6.83]}}, {"charge": "−2", "unpaired_electrons": 0, "carriers": "some spread over the cell", "bonds_of_the_added_In": "O at 2.04, O at 2.04, O at 2.06, O at 2.14, O at 2.32 Å", "other_minima": [{"uncorrected_energy_over_this_in_hse06_ev": 0.68, "unpaired_electrons": 2}], "unpaired_electrons_tried_in_either_method": [0, 2], "starts": {"HSE06": 2, "r²SCAN": 20}, "largest_force_ev_per_angstrom": 0.045, "relaxed_positions_of_atoms_that_moved_over_0.15_angstrom": {"O73": [4.16, 7.2, 9.35], "O89": [3.01, 4.76, 6.82], "In105": [4.4, 5.69, 7.97]}}]}